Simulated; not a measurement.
{"formula": "RhAuZn6", "space_group": "Fmmm", "property": "relaxed structure and formation energy", "method": {"name": "r²SCAN", "program": "dft", "known_error": "On alloys and other crystals with few anions or none in our tests, it missed measured formation enthalpies by 0.05 eV per atom and volumes by 1.5% on average. Its competing phases and elements may have used any of our builds. Put on one zero, their energies agreed within 0.13 meV per atom in nine of ten, but about one magnetic run in fifty ended in another state."}, "notes": ["A learned potential took the relaxation's first steps, and DFT finished it. No distortion of lower symmetry was looked for, except any that an order of spins or orbitals brings, so the crystal may be unstable against one.", "The values with spin–orbit coupling rest on a further run, with no atom moved. All the others leave it out.", "The hull is built from a list of measured and predicted phases of these elements, in the same method. Most of those were relaxed by a learned potential and then loosely by DFT, which in a few left the potential's cell as it was.", "In our tests the cohesive energies of 22 transition metals missed by 0.4 eV per atom on average, and a compound carries its elements' errors in proportion.", "The states at the Fermi level are averaged over about 0.1 eV.", "A label such as Zn1 counts that element's sites, in the structure's order.", "The formation energy is relative to fcc Rh, fcc Au and hcp Zn.", "Our list of phases has no other structure of this formula, so none was compared."], "structure": {"cell": {"a": 5.704, "b": 7.441, "c": 10.778}, "sites": [["Rh", "4a", 0, 0, 0], ["Au", "4b", 0, 0, 0.5], ["Zn", "8i", 0, 0, 0.2423], ["Zn", "16j", 0.25, 0.25, 0.1235]], "relaxed_in": "r²SCAN", "before_relaxation": {"source": "a calculated one from the Alexandria database", "space_group": "Fmmm", "cell": {"a": 5.845, "b": 7.516, "c": 10.879}, "sites": [["Rh", "4a", 0, 0, 0], ["Au", "4b", 0, 0, 0.5], ["Zn", "8i", 0, 0, 0.2428], ["Zn", "16j", 0.25, 0.25, 0.1244]]}}, "values": {"formation_energy_eV_per_atom": -0.198, "energy_above_hull_meV_per_atom": 85, "cohesive_energy_eV_per_atom": 2.41, "band_gap_eV": 0.0, "states_at_fermi_level_per_eV_per_atom": 0.33, "unenhanced_sommerfeld_coefficient_mJ_per_K2_per_mol_of_atoms": 0.77, "density_g_per_cm3": 10.05, "volume_Å3_per_atom": 14.3, "magnetic_order": "none", "formation_energy_with_spin_orbit_eV_per_atom": -0.203, "band_gap_with_spin_orbit_eV": 0.0, "states_at_fermi_level_with_spin_orbit_per_eV_per_atom": 0.33, "dimensions_of_bonding": 3, "is_polar": false, "nearest_neighbours_Å": {"Rh–Zn": 2.61, "Zn–Zn": 2.66, "Au–Zn": 2.7}, "neighbours": {"Rh": "10 Zn (2 at 2.61 and 8 at 2.70 Å) and 2 Au at 2.85 Å [cuboctahedron]", "Au": "10 Zn (8 at 2.70 and 2 at 2.78 Å) and 2 Rh at 2.85 Å [cuboctahedron]", "Zn1": "1 Rh at 2.61 Å, 10 Zn (4 at 2.67, 4 at 2.75 and 2 at 2.86 Å) and 1 Au at 2.78 Å [cuboctahedron]", "Zn2": "8 Zn at 2.66 to 2.85 Å, 2 Rh at 2.70 Å and 2 Au at 2.70 Å [cuboctahedron]"}, "lowest_mixture_of_other_formulas": [{"formula": "AuZn3", "space_group": "Pm-3n", "share_of_atoms": 0.5, "formation_energy_eV_per_atom": -0.18, "structure_is_from": "the Materials Project"}, {"formula": "RhZn3", "space_group": "I4/mmm", "share_of_atoms": 0.5, "formation_energy_eV_per_atom": -0.386, "structure_is_from": "Alexandria"}], "energy_above_that_mixture_meV_per_atom": 85}, "notes_on_the_results": {"notes": ["No lower state came from starting with parallel or opposed spins."]}, "run_times": {"relaxation_and_ground_state": ["The learned potential PET-MAD, first guess at the structure, which DFT may not use (8 atoms): 12 s on 4 vCPUs (AMD EPYC).", "r²SCAN single point, 7 runs (8 atoms): from 8 s (72 k-points, spin-polarised) to 20 s (972 k-points) on 4 vCPUs (AMD EPYC), summing to 90 s.", "r²SCAN single point, 4 runs (16 atoms, spin-polarised, light settings): from 10 s to 20 s (both of those: 180 k-points) on 16 vCPUs (AMD EPYC), summing to 52 s.", "r²SCAN relaxation, 2 runs (8 atoms): 11 s (360 k-points, 6 steps) and 19 s (972 k-points, 7 steps) on 16 vCPUs (AMD EPYC).", "r²SCAN single point with band energies (8 atoms, 384 k-points, bands at 304 k-points): 12 s on 16 vCPUs (AMD EPYC).", "r²SCAN single point with density of states (8 atoms, 189 k-points, 1,512-point k-mesh for the density of states): 11 s on 16 vCPUs (AMD EPYC).", "r²SCAN+SOC single point with density of states (8 atoms, 189 k-points, 1,512-point k-mesh for the density of states): 22 s on 16 vCPUs (AMD EPYC).", "Together these used 41 vCPU-minutes."]}}